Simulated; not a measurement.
{"formula": "ScPt2Zn", "space_group": "Pmmn", "property": "electric field gradients and quadrupole couplings", "method": {"name": "r²SCAN", "program": "dft", "known_error": "These runs use's own PAW data, which differ from the ground state's."}, "notes": ["The gradients are for atoms at rest. Vzz is the tensor's principal value of largest size. A coupling is the size of eQVzz/h, for the isotope's tabulated quadrupole moment Q (Stone, IAEA, INDC(NDS)-0833, 2021).", "Spin–orbit coupling is left out, which can move the gradients at and beside Pt. In our tests it moved some heavy elements' by next to nothing, and Bi's in Bi₂Se₃ by over half.", "We haven't compared a gradient at Pt with measurement, so the known error doesn't cover it."], "caution": "Some of these results are doubtful; see the notes after them.", "structure": {"origin_choice": 2, "cell": {"a": 4.619, "b": 5.726, "c": 4.768}, "sites": [["Sc", "2a", 0.25, 0.25, 0.1875], ["Pt", "4e", 0.25, 0.001, 0.6952], ["Zn", "2b", 0.25, 0.75, 0.2074]], "relaxed_in": "r²SCAN", "starting_structure": "a calculated one from the Alexandria database"}, "values": {"sites": {"Sc": {"Vzz_1e21_V_per_m2": 1.37, "asymmetry": 0.06, "isotope": "45Sc", "quadrupole_coupling_size_MHz": 7.29, "highest_NQR_line_MHz": 1.56}, "Pt": {"Vzz_1e21_V_per_m2": -13.2, "asymmetry": 0.4, "Vzz_axis": "towards a neighbouring Pt"}, "Zn": {"Vzz_1e21_V_per_m2": 2.53, "asymmetry": 0.44, "isotope": "67Zn", "quadrupole_coupling_size_MHz": 7.46, "highest_NQR_line_MHz": 2.16}}}, "ground_state": {"method": "r²SCAN", "program": "dft", "energy_above_hull_meV_per_atom": 18, "magnetic_order": "none"}, "notes_on_the_results": {"notes": ["By Löwdin's projections in the DFT code, Pt's d orbitals hold 9.13 electrons, and dxy + dx²−y² − (dxz + dyz)/2 − dz² is +0.07, with z along the axis of Vzz. These counts move charge from anions to cations, so they compare only between sites with like neighbours, and to about 0.03 electron. A positive imbalance makes Vzz more positive, but uneven p orbitals, which aren't counted, often outweigh it.", "The gradient at Pt is what is left of large parts that cancel.", "At Sc and Zn, a coarser mesh of k-points may change the gradient by up to a quarter, or by 0.04 × 10²¹ V/m² where it is small.", "The remaining notes are on the crystal's structure and ground state.", "The crystal lies 18 meV per atom above another structure of this formula, one from OQMD in space group I4/mmm."]}, "run_times": {"this_property": ["r²SCAN single point with electric field gradients (8 atoms, 3,120 k-points): 54 s on 4 vCPUs (Intel Xeon).", "r²SCAN single point with electric field gradients on a coarser k-mesh as a check (8 atoms, 1,440 k-points): 26 s on 4 vCPUs (Intel Xeon).", "r²SCAN single point (8 atoms, 756 k-points): 41 s on 4 vCPUs (Intel Xeon).", "Together these used 8.1 vCPU-minutes."]}}